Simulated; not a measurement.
{"formula": "Sc3HfCo4", "space_group": "Pmmm", "property": "surface energy and work function", "of": {"face": "(0 0 1)", "terminations": ["Sc, with Co at 0.08 Å beneath it as cut", "ScCo, with Sc at 2.20 Å beneath it as cut"]}, "method": {"name": "r²SCAN on a slab", "program": "dft", "known_error": "In our r²SCAN tests on four faces of Fe and Ni, work functions were 0.25 to 1.0 eV too low, and Fe's mean surface energy matched measurement; other magnets' are untested."}, "notes": ["The slab was started in the crystal's magnetic order, and no other was tried at the face.", "The surface stress is rough: in our test on one face of a metal, it went from 0.8 to 1.9 N/m with the mesh and the thickness.", "The moments are sizes, for each element's outermost atoms, however deep those lie. Each is within a sphere whose radius is about 0.4 of its atom's shortest bond, so a change in that bond at the face changes the value by that alone.", "The cut breaks 28.6 Sc–Co (2.70 to 2.77 Å), 14.3 Co–Co (3.19 Å) and 14.3 Sc–Sc (3.13 Å) bonds per nm², for the two new faces together.", "The slab's two sides differ, so its energy and stress are their means, and any pair of numbers is in the order of the terminations.", "The slab is bare and stoichiometric. A learned potential (PET-OMat) chose its cut and starting positions, from which r²SCAN relaxed it, with its middle held. A reconstruction may have been missed, and no other thickness was tried.", "The values leave out spin–orbit coupling.", "The remaining notes are on the crystal's structure and ground state.", "r²SCAN can give a metal moments that are too large, or that the real one lacks, and can choose the wrong order."], "structure": {"cell": {"a": 3.14, "b": 4.447, "c": 8.902}, "sites": [["Sc", "1a", 0, 0, 0], ["Sc", "2r", 0, 0.5, 0.2474], ["Hf", "1c", 0, 0, 0.5], ["Co", "1f", 0.5, 0.5, 0], ["Co", "1h", 0.5, 0.5, 0.5], ["Co", "2s", 0.5, 0, 0.2563]], "relaxed_in": "r²SCAN", "starting_structure": "a calculated one from the Alexandria database", "slab": {"atoms": 16, "thickness_A": 17.8, "surface_cell": {"a": 3.14, "b": 4.45, "gamma": 90.0}}}, "values": {"mean_surface_energy_J_per_m2": 1.88, "work_function_eV": [4.05, 4.13], "mean_tensile_surface_stress_averaged_over_directions_N_per_m": 0.8, "outer_atoms_move_out_from_slab_middle_A": [{"Sc": 0.0}, {"Sc": -0.01, "Co": -0.13}], "moment_within_spheres_of_topmost_atoms_μB": [{"Sc": 0.34, "Co": 1.32}, {"Sc": 0.4, "Co": 1.43}], "their_moment_within_spheres_in_the_crystal_μB": [{"Sc": 0.33, "Co": 1.15}, {"Sc": 0.36, "Co": 1.17}]}, "ground_state": {"method": "r²SCAN", "program": "dft", "energy_above_hull_meV_per_atom": 0, "magnetic_order": "ferromagnetic"}, "run_times": {"this_property": ["The learned potential PET-OMat, first guess at the structure, which DFT may not use (8 atoms): 9 s on 4 vCPUs (AMD EPYC).", "The learned potential PET-OMat, screening and relaxations of candidate slabs, 3 runs (at most 96 atoms): from 24 s (1 face) to 2.4 min (12 faces) on 16 vCPUs, summing to 3.3 min.", "r²SCAN relaxation in a fixed cell, 5 runs (spin-polarised, cell with vacuum): from 43 s (16 atoms, 108 k-points, 5 steps) to 12 min (24 atoms, 48 k-points, 7 steps) on 16 vCPUs, summing to 24 min.", "r²SCAN single point, 9 runs (spin-polarised): from 32 s (8 atoms, 1,836 k-points) to 7.1 min (48 atoms, 54 k-points, cell with vacuum) on 16 vCPUs, summing to 25 min.", "Together these used 14 vCPU-hours.", "These runs were for 5 cuts of its faces together."]}}